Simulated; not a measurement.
{"material": "Fd-3m ScNi₂(100) on Ccce AuSn₄(010)", "family": "joints between two conductors", "design": {"substrate": "AuSn4", "film": "ScNi2", "fit": 1}, "method": "One abrupt interface between two stoichiometric slabs in vacuum, at 0 K, with the film strained to the substrate. Indices are on the axes of each space group's standard setting. Each crystal was relaxed beforehand in r²SCAN+rVV10 in VASP. The learned potential PET-MAD ranked its faces and endings, and with D3 chose the arrangement, and but for magnetic metals and some other magnets set the film's thinning and inner displacements and each slab's far face, which DFT holds as they are. r²SCAN+rVV10 in our DFT code (PAW, 480 eV, dipole correction) relaxed up to 6 Å on each side of the interface, and the same atoms of each slab alone, for up to three pairs of endings. The values are those of the pair with the highest work of separation less the cost of its two cuts, which is the potential's less what the bare slabs gain in DFT.", "check_against_measurements": {"summary": "The works were compared with published values for 30 pairs. The 6 pairs of solid elements, whose values rest on estimated surface energies, were 0.27 J/m² off (root mean square), but the 24 of a metal on a carbide, nitride or boride, mostly measured as liquid drops and then raised by 28% (the median by which the solid metals' calculated surface energies exceed their liquids' measured surface tensions), were 1.3 J/m² too high on average, and their differences hardly beat predicting none (1.15 against 1.26 J/m²). The work functions of 41 faces, nearly all of elements, were 0.31 eV off, and 0.11 eV too low on average. Works between other compounds, and the distance, are unchecked. About a fifth of the library was added after this comparison: most of its magnets, ordered alloys and semimetals, every crystal of over 24 atoms, and those with Pr, Nd or a noble gas.", "properties": {"work of separation": {"bar": "missed, with an error in a change of 1.18 J/m², against a bar of 0.45 and 1.44 for predicting no change", "least_change_taken_as_resolved": "1.45 J/m²"}, "contact potential": {"bar": "missed, with an error in a change of 0.41 eV, against a bar of 0.30 and 0.82 for predicting no change", "least_change_taken_as_resolved": "0.45 eV"}}}, "warnings": ["Nothing tests how far the two crystals would react in time, or whether this interface could be grown. Other faces, endings or oxygen contents can give very different values."], "caution": "Some of these results are doubtful; see the notes after them.", "substrate": {"formula": "AuSn4", "space_group": "Ccce", "lattice_lengths_A": [6.533, 11.803, 6.516], "face": "(010)", "cells_in_the_ending": 1, "outer_planes_before_relaxing": "Au, Sn₄ at 1.5 Å (the cut goes through a plane of Au₂, and leaves it partly filled, with Au)", "on_the_relaxed_bare_face": "each element's outermost atom lies at a depth of 0.0 Å for Au and 0.4 Å for Sn", "bare_work_function_eV": 4.36}, "film": {"formula": "ScNi2", "space_group": "Fd-3m", "lattice_lengths_A": [6.838, 6.838, 6.838], "face": "(100)", "cells_in_the_ending": 1, "outer_planes_before_relaxing": "Ni₂, Sc at 0.9 Å, Ni₂ at 1.7 Å, Sc at 2.6 Å", "on_the_relaxed_bare_face": "each element's outermost atom lies at a depth of 0.0 Å for Ni and 0.5 Å for Sc", "note": "The lattice lengths are the unstrained crystal's, and the bare levels the strained film's.", "bare_work_function_eV": 4.46}, "fit": "2 cells of ScNi₂(100) on 1 of AuSn₄(010), with [010] along [001], in 42.6 Å² and 62 atoms; the film is strained by −4.5% and −4.7% in the plane and +4.9% along its normal", "values": {"work_of_separation_J_per_m2": 2.69, "shortest_distance_across_A": 2.46, "contact_potential_eV": 0.1}, "standard_errors": {}, "definitions": {"work_of_separation_J_per_m2": "The energy to part the interface into two relaxed slabs, with the film still strained.", "shortest_distance_across_A": "The shortest distance between an atom of the substrate and one of the film.", "contact_potential_eV": "The film's work function less the substrate's, on the bare faces that join."}, "search": ["the learned potential PET-MAD, with D3's dispersion, relaxed 48 placings of 3 pairs of endings, and has a work of separation of 2.86 J/m² for this one", "AuSn₄ ends, before relaxing and in one cell of its face, in Au, Sn₄ at 1.5 Å (the cut goes through a plane of Au₂, and leaves it partly filled, with Au)", "ScNi₂ ends, before relaxing and in one cell of its face, in Ni₂, Sc at 0.9 Å, Ni₂ at 1.7 Å, Sc at 2.6 Å"], "other_endings": ["in the same DFT with ScNi₂ ending in Ni, Sc at 0.9 Å, Ni₂ at 1.7 Å, Sc at 2.6 Å (the cut goes through a plane of Ni₂, and leaves it partly filled, with Ni), which ranks 0.25 J/m² behind: contact potential −0.56 eV and work of separation 2.76 J/m², with a bare work function of 3.79 eV for ScNi₂ and Ni–Au nearest across (its joined cell's furthest atom, of Sn, moved 1.23 Å; less sure, for a rearranged joined cell and a slab that may have changed form)", "in the same DFT with ScNi₂ ending in Sc, Ni₂ at 0.9 Å, Sc at 1.7 Å, Ni₂ at 2.6 Å, which ranks 0.31 J/m² behind: contact potential −1.20 eV and work of separation 2.41 J/m², with a bare work function of 3.16 eV for ScNi₂ and Ni–Sn nearest across (its joined cell's furthest atom, of Sn, moved 2.18 Å; less sure, for a rearranged joined cell)"], "bonding": "shortest distance across 2.46 Å (Ni–Sn, the film's atom first); contacts within 1.17 times their covalent radii and 0.7 Å of both atoms' shortest: Ni–Sn 28.2 per nm² at 2.46–2.90 Å, Ni–Au 4.7 per nm² at 2.79–2.99 Å, Sc–Au 2.3 per nm² at 2.91 Å, Sc–Sn 7.0 per nm² at 2.91–3.05 Å", "structure": {"cell_A": [[6.516, 0.0, 0.0], [0.0, 6.533, 0.0], [0.0, 0.0, 35.84]], "symbols": "Au Sn Sn Sn Sn Sn Sn Sn Sn Au Au Sn Sn Sn Sn Sn Sn Sn Sn Au Sc Ni Ni Sc Ni Ni Sc Ni Ni Sc Ni Ni Sc Ni Ni Sc Ni Ni Sc Ni Ni Sc Ni Ni Sc Ni Ni Sc Ni Ni Sc Ni Ni Sc Ni Ni Sc Ni Ni Sc Ni Ni", "substrate_atoms": 20, "positions_from_the_learned_potential_A": [[6.51, 6.52, 6.52], [4.7, 4.67, 6.96], [1.81, 1.85, 6.96], [4.66, 1.82, 6.9], [1.85, 4.7, 6.9], [5.44, 5.46, 9.77], [1.08, 1.08, 9.76], [4.33, 2.19, 9.8], [2.18, 4.35, 9.8], [0.0, 3.27, 11.32], [3.26, 0.0, 11.32], [5.47, 1.14, 12.9], [1.02, 5.53, 12.85], [4.38, 4.41, 12.88], [2.26, 2.21, 12.87], [5.92, 2.19, 15.63], [1.7, 5.49, 15.69], [5.05, 6.16, 17.02], [2.3, 2.02, 15.89], [4.08, 4.14, 15.56], [3.34, 1.22, 29.32], [0.87, 2.01, 28.44], [5.81, 0.41, 28.43], [4.97, 2.85, 27.47], [2.52, 2.03, 26.71], [4.15, 0.4, 26.71], [0.08, 1.21, 25.74], [4.15, 2.02, 24.9], [5.79, 3.66, 24.9], [4.97, 6.11, 23.99], [5.79, 2.04, 23.12], [4.15, 3.66, 23.13], [3.36, 1.21, 22.18], [0.91, 2.0, 21.34], [5.79, 0.4, 21.36], [4.97, 2.84, 20.34], [2.58, 2.02, 19.59], [4.19, 0.38, 19.58], [0.33, 1.42, 18.44], [4.24, 1.97, 17.73], [5.75, 3.74, 17.82], [0.08, 4.48, 29.32], [4.13, 5.27, 28.44], [2.55, 3.68, 28.43], [1.71, 6.11, 27.47], [5.78, 5.29, 26.71], [0.9, 3.66, 26.71], [3.34, 4.48, 25.74], [0.89, 5.29, 24.9], [2.53, 0.4, 24.9], [1.71, 2.84, 23.99], [2.51, 5.29, 23.14], [0.9, 0.39, 23.13], [0.07, 4.48, 22.19], [4.13, 5.31, 21.39], [2.54, 3.66, 21.35], [1.75, 6.1, 20.38], [5.74, 5.27, 19.67], [0.88, 3.67, 19.64], [3.12, 4.26, 18.35], [0.8, 5.39, 17.98], [2.61, 0.32, 17.79]], "relaxed_positions_A": [[6.51, 6.52, 6.52], [4.7, 4.67, 6.96], [1.81, 1.85, 6.96], [4.66, 1.82, 6.9], [1.85, 4.7, 6.9], [5.44, 5.46, 9.77], [1.08, 1.08, 9.76], [4.33, 2.19, 9.8], [2.18, 4.35, 9.8], [0.0, 3.27, 11.32], [3.26, 0.0, 11.32], [5.47, 1.11, 12.88], [1.02, 5.52, 12.82], [4.37, 4.41, 12.88], [2.28, 2.24, 12.79], [5.93, 2.2, 15.6], [1.67, 5.38, 15.66], [5.03, 6.17, 16.99], [2.32, 1.94, 15.77], [4.08, 4.1, 15.59], [3.32, 1.22, 29.34], [0.85, 2.01, 28.46], [5.8, 0.42, 28.46], [4.95, 2.85, 27.49], [2.5, 2.03, 26.73], [4.14, 0.4, 26.73], [0.06, 1.22, 25.76], [4.13, 2.03, 24.92], [5.77, 3.67, 24.92], [4.95, 6.11, 24.01], [5.78, 2.04, 23.13], [4.14, 3.66, 23.14], [3.34, 1.22, 22.21], [0.9, 2.01, 21.34], [5.76, 0.42, 21.36], [4.94, 2.85, 20.3], [2.56, 2.02, 19.58], [4.17, 0.38, 19.55], [0.32, 1.43, 18.41], [4.2, 1.98, 17.69], [5.72, 3.73, 17.81], [0.07, 4.49, 29.34], [4.11, 5.28, 28.46], [2.54, 3.68, 28.46], [1.7, 6.12, 27.49], [5.76, 5.3, 26.73], [0.88, 3.67, 26.73], [3.32, 4.48, 25.76], [0.88, 5.29, 24.92], [2.51, 0.4, 24.92], [1.69, 2.85, 24.01], [2.49, 5.29, 23.14], [0.88, 0.39, 23.13], [0.05, 4.48, 22.2], [4.12, 5.32, 21.38], [2.52, 3.66, 21.34], [1.73, 6.11, 20.36], [5.73, 5.28, 19.67], [0.87, 3.67, 19.64], [3.1, 4.28, 18.32], [0.77, 5.37, 17.95], [2.57, 0.32, 17.74]], "largest_force_eV_per_A": 0.024}, "notes_on_the_results": {"warnings": ["The joined cell has rearranged, moving an atom of Au in AuSn₄ by 2.0 Å, and another search could end elsewhere."]}, "run_times": ["structure search with the learned potential PET-MAD and D3 (62 atoms): 184 s on 16 vCPUs (Intel Xeon).", "r²SCAN+rVV10 relaxation of a slab in our DFT code, 7 runs (20 to 62 atoms): 32 to 623 s each on 16 vCPUs (AMD EPYC, Intel Xeon).", "r²SCAN+rVV10 single point of a slab in our DFT code, 7 runs (20 to 62 atoms): 29 to 214 s each on 16 vCPUs (AMD EPYC, Intel Xeon)."]}